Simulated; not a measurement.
{"formula": "Ca2LaTaO6", "space_group": "C2/m", "property": "phonon spectrum", "method": {"name": "harmonic phonons by finite displacements in r²SCAN", "program": "Our DFT code for the forces and phonopy 4.13 for the interpolation, with our own scripts for the force constants and sums", "known_error": "In our tests of r²SCAN, 11 of 136 crystals with a measured structure had an imaginary mode, and in 7 crystals whose lowest mode was at 20i to 73i cm⁻¹, VASP's lay within 9 cm⁻¹ of it."}, "notes": ["The force constants are from frozen waves at 6 distinct wavevectors, on a superlattice that is at least 11 Å across.", "The LO–TO splitting is from Born charges and ε∞ found by perturbation theory in our DFT code with r²SCAN.", "The zone's boundary is listed only where a wave doubles the cell.", "The dispersion's lines are in the reciprocal axes of the conventional cell, and run from Γ up to the wave that doubles the primitive cell. A point with * is interpolated, which is least sure for the lowest branches, and can make a real mode imaginary. At ζ = 0 the longitudinal modes have their shift for that direction.", "A negative frequency is an imaginary one.", "Wavevectors q are in the reciprocal axes of the conventional cell.", "The values leave out spin–orbit coupling.", "The remaining notes are on the crystal's structure and ground state.", "In a wide-gap oxide of Ti, V, Nb, Ta, Mo or W, the gap in r²SCAN is typically 0 to 15% below the measured edge of absorption, by our tests."], "caution": "Some of these results are doubtful; see the notes after them.", "values": {"has_imaginary_modes": true, "most_imaginary_frequency_cm-1": -120, "most_imaginary_at": "q = (1, 0, 0)", "highest_frequency_cm-1": 779, "optical_frequencies_at_gamma_cm-1": [-37, 106, 115, 156, 163, 177, 207, 210, 223, 228, 237, 251, 256, 274, 280, 301, 322, 323, 400, 419, 443, 445, 478, 518, 520, 562, 774], "frequencies_at_zone_boundary_cm-1": {"q = (1, 0, 0)": [-120, 61, 62, 88, 104, 125, 142, 159, 166, 170, 172, 211, 211, 228, 239, 282, 282, 338, 343, 358, 360, 406, 439, 456, 465, 490, 544, 559, 628, 779], "q = (1, 0, 1/2)": [-80, 49, 65, 101, 107, 109, 113, 126, 187, 205, 212, 226, 231, 244, 244, 259, 281, 297, 326, 354, 383, 400, 438, 444, 500, 510, 512, 540, 686, 768], "q = (0, 0, 1/2)": [-66, 38, 90, 95, 118, 120, 131, 134, 177, 191, 211, 220, 226, 243, 246, 270, 275, 290, 312, 323, 380, 400, 433, 445, 497, 502, 542, 546, 685, 767], "q = (1/2, 1/2, 0)": [-21, 68, 90, 93, 119, 119, 166, 166, 182, 207, 209, 228, 234, 234, 241, 269, 276, 308, 334, 352, 367, 418, 418, 433, 469, 499, 525, 565, 688, 765], "q = (1/2, 1/2, 1/2)": [58, 62, 77, 99, 104, 140, 146, 163, 170, 184, 196, 217, 227, 230, 244, 278, 285, 301, 334, 364, 366, 400, 400, 444, 466, 498, 517, 535, 686, 767]}, "dispersion_cm-1": {"(ζ, 0, 0)": {"ζ = 0": [-37, 0, 0, 0, 115, 142, 156, 163, 177, 210, 212, 223, 237, 237, 251, 256, 280, 301, 322, 323, 400, 413, 419, 445, 478, 515, 518, 562, 639, 774], "ζ = 1/2*": [-100, 52, 62, 102, 111, 115, 147, 152, 165, 194, 201, 205, 224, 232, 248, 269, 301, 303, 316, 338, 403, 404, 438, 447, 484, 487, 526, 561, 637, 778], "ζ = 1": [-120, 61, 62, 88, 104, 125, 142, 159, 166, 170, 172, 211, 211, 228, 239, 282, 282, 338, 343, 358, 360, 406, 439, 456, 465, 490, 544, 559, 628, 779]}, "(0, ζ, 0)": {"ζ = 0": [0, 0, 0, 84, 106, 115, 163, 167, 177, 207, 210, 224, 228, 237, 256, 274, 277, 301, 322, 323, 357, 400, 419, 443, 445, 518, 520, 562, 702, 774], "ζ = 1/2*": [37, 73, 88, 103, 109, 125, 149, 163, 180, 204, 215, 223, 229, 248, 255, 271, 275, 309, 328, 340, 360, 418, 430, 435, 448, 512, 526, 566, 691, 766], "ζ = 1": [-120, 61, 62, 88, 104, 125, 142, 159, 166, 170, 172, 211, 211, 228, 239, 282, 282, 338, 343, 358, 360, 406, 439, 456, 465, 490, 544, 559, 628, 779]}, "(0, 0, ζ)": {"ζ = 0": [-37, 0, 0, 0, 115, 118, 156, 163, 182, 208, 210, 223, 228, 237, 251, 256, 280, 288, 318, 323, 400, 413, 419, 445, 478, 487, 518, 562, 689, 774], "ζ = 1/4*": [-63, 47, 71, 98, 103, 117, 136, 138, 189, 190, 208, 216, 220, 247, 257, 274, 287, 288, 291, 324, 390, 411, 422, 445, 487, 496, 527, 557, 688, 772], "ζ = 3/8*": [-68, 59, 71, 111, 113, 115, 129, 137, 181, 184, 210, 220, 222, 246, 251, 271, 278, 290, 304, 323, 384, 404, 429, 446, 497, 497, 537, 550, 686, 769], "ζ = 1/2": [-66, 38, 90, 95, 118, 120, 131, 134, 177, 191, 211, 220, 226, 243, 246, 270, 275, 290, 312, 323, 380, 400, 433, 445, 497, 502, 542, 546, 685, 767]}}, "density_of_states": {"bin_width_cm-1": 40, "percent_of_modes": [1, 6, 9, 8, 8, 12, 9, 7, 6, 5, 6, 4, 6, 5, 1, 0, 1, 2, 0, 3], "percent_imaginary": 1.8}, "mean_frequency_cm-1": null, "zero_point_energy_meV_per_atom": null, "vibrational_entropy_J_per_K_mol_atoms": null, "isochoric_heat_capacity_J_per_K_mol_atoms": null}, "structure": {"cell": {"a": 9.95, "b": 5.895, "c": 5.799, "beta": 122.85}, "sites": [["Ca", "4i", 0.2468, 0, 0.7098], ["La", "2a", 0, 0, 0], ["Ta", "2d", 0, 0.5, 0.5], ["O", "4i", 0.284, 0, 0.1438], ["O", "8j", 0.0795, 0.2648, 0.356]], "relaxed_in": "r²SCAN", "starting_structure": "a calculated one from the Open Quantum Materials Database"}, "ground_state": {"method": "r²SCAN", "program": "our DFT code", "energy_above_hull_meV_per_atom": 107, "magnetic_order": "none"}, "notes_on_the_results": {"notes": ["There are imaginary modes at 5 of the 6 wavevectors that were calculated. The lowest calculated mode is 120i cm⁻¹ at the zone-boundary point q = (1, 0, 0). It has 65% of its kinetic energy on O and 35% on Ca. O moves furthest. So the crystal would distort at 0 K, unless zero-point motion prevents it. Heat can make such a structure stable, which harmonic phonons can't show.", "The optical frequencies at Γ are without the shift of the longitudinal modes, which takes none above the highest.", "The sums over the modes don't count as values, since they need every mode to be real. With every imaginary mode, which is 1.8% of all, taken as a real one of the same size, the sums over the zone give a mean frequency of 299 cm⁻¹, a zero-point energy of 55.7 meV per atom, and at 298 K an entropy of 23.8 and a heat capacity of 20.4 J/(K·mol of atoms). The lowest gap in the spectrum runs from 568 to 628 cm⁻¹.", "The remaining notes are on the crystal's structure and ground state.", "The crystal lies 107 meV per atom above another structure of this formula, one from the Materials Project in space group Pc."]}, "run_times": {"this_property": ["Our DFT code, r²SCAN single point, 85 runs: from 16 s (10 atoms, 4×4×4 k-mesh) to 43 s (20 atoms, 32 k-points) on 4 vCPUs (Intel Xeon), summing to 47 min.", "Our DFT code, r²SCAN DFPT permittivity and Born charges with their ground state (10 atoms, 4×4×4 k-mesh, further k-points of its own for the field's response): 15 s on 16 vCPUs (Intel Xeon).", "phonopy, phonon spectrum and thermal properties from given force constants (10 atoms): 4 s on 4 vCPUs (AMD EPYC).", "phonopy, phonon density of states from given force constants (10 atoms): 3 s on 4 vCPUs (AMD EPYC).", "phonopy, phonon dispersion from given force constants (10 atoms): 2 s on 4 vCPUs (AMD EPYC).", "Together these used 3.2 vCPU-hours."]}}